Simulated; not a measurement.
{"formula": "CdSO4·H2O", "space_group": "P2_1/c", "property": "spin–orbit splittings at the band edges", "method": {"name": "r²SCAN with spin–orbit coupling", "program": "dft", "known_error": "In our tests on 11 semiconductors with no atom heavier than tellurium, r²SCAN's split-off energies were typically 5% under the measured ones (in Carrier and Wei, arXiv:cond-mat/0403409), while its gaps are usually too narrow, and its spin splittings have had only one test against measurement (Sakano et al., arXiv:1205.3005)."}, "notes": ["The bands, and so the gap, were made self-consistent with spin–orbit coupling, with no atom moved.", "The crystal has an inversion, which with time reversal keeps every level twofold, so no band's spins are split.", "The remaining notes are on the crystal's structure and ground state.", "The gap in r²SCAN is typically 20 to 30% too narrow, by our tests."], "structure": {"cell": {"a": 7.646, "b": 7.438, "c": 8.168, "beta": 122.5}, "sites": [["Cd", "4e", 0.2162, 0.2389, 0.4547], ["H", "4e", 0.2071, 0.5199, 0.6908], ["H", "4e", 0.4267, 0.0696, 0.3003], ["S", "4e", 0.2562, 0.6185, 0.2425], ["O", "4e", 0.1135, 0.7356, 0.6148], ["O", "4e", 0.1328, -0.0001, 0.7885], ["O", "4e", 0.2771, 0.098, 0.235], ["O", "4e", 0.3302, 0.5142, 0.1349], ["O", "4e", 0.4351, 0.6979, 0.4161]], "relaxed_in": "r²SCAN", "starting_structure": "a calculated one from the Materials Project"}, "values": {"r²SCAN_gap_without_the_coupling_eV": 4.39, "r²SCAN_gap_with_the_coupling_eV": 4.39, "valence_top_at": "Γ", "conduction_bottom_at": "Γ", "valence_spin_splitting_meV": 0, "valence_spin_splitting_coefficient_α_eV_Å": 0, "conduction_spin_splitting_meV": 0, "conduction_spin_splitting_coefficient_α_eV_Å": 0}, "ground_state": {"method": "r²SCAN", "program": "dft", "energy_above_hull_meV_per_atom": 0, "magnetic_order": "none"}, "notes_on_the_results": {"notes": ["Without the coupling, neither edge is a threefold level that lies clear of the other bands, so no split-off energy is given."]}, "run_times": {"this_property": ["r²SCAN+SOC single point with band energies (36 atoms, 3×3×3 k-mesh, with a search for the band edges over many further k-points): 35 s on 16 vCPUs (AMD EPYC)."]}}